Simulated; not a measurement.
{"material": "amorphous Si₅₉B₃₀Ca₆Ba₅ oxynitride with 8% N", "family": "silicate glasses and oxynitrides", "design": {"base": "Si", "second": "B", "second_percent": 30, "third": "Ba", "third_percent": 5, "fourth": "Ca", "fourth_percent": 6, "nitrogen": 8}, "nominal_atomic_percent": {"B": 11.22, "Ba": 1.87, "Ca": 2.24, "N": 5.01, "O": 57.58, "Si": 22.07}, "method": "The learned potential PET-MAD-S 1.6 cooled 6 melts of about 99 atoms (starting temperature 4000 to 4300 K) at 110 to 120 K/ps, with its pressure corrected to DFT's, to 45% of their starting temperature, and then to 300 K in a few ps. r²SCAN+rVV10 then relaxed each glass's atoms and volume at 0 K. Springs kept the hot anions from pairing. So fast a quench leaves more disorder than a real glass has, and the composition may really crystallise or unmix. VASP then calculated the cells in r²SCAN+rVV10 at one k-point, without spin. A cell counts as relaxed if no force is over 0.15 eV/Å. A learned potential proposes how the ions follow a strain or a field, and directions in which it slides are pinned. That can leave one cell's modulus a fifth too high. The moduli are Voigt's averages, an upper bound. Neighbours are counted within 1.32 times the cation's usual distance to its three nearest anions, and their means are over the cations. The mean bond length averages each kind of bond's median. The formation energy is from the elements' crystals and molecules, whose runs had their own cutoff and k-meshes, with no correction. The electrons' responses are plain r²SCAN's. The spectrum is of independent electrons on a finer mesh, with the empty bands raised by HSE06's shift. Tauc's line is fitted where α is 30,000 to 200,000 per cm, and no gap is given where it ends well below the cells' lowest transitions. The index is at 633 nm, from ε∞ in a finite field, with that spectrum's dispersion.", "check_against_measurements": {"summary": "Against measurements on dense films and bulk glasses of oxides and oxynitrides, this method's mean error, and its root-mean-square error in a change, were: density 1% low and 5% (45 cases); Young's modulus 18% low and 21% (29 cases); index 1% high and 3% (34 cases); dielectric constant κ 3% low and 37% (76 cases); Tauc gap 13% low and 23% (31 cases, and 1 with no value). Over amorphous materials of all sorts, they were 1% high and 2% for 50 bond lengths, and 1% high and 13% for 53 coordination numbers. No formation energy or thermal conductivity was compared.", "properties": {"density": {"bar": "met", "least_change_taken_as_resolved": "12%"}, "Young's modulus": {"bar": "missed, with an error in a change of 21% (23% among films), against a bar of 11% and 64% for predicting no change", "least_change_taken_as_resolved": "26%"}, "refractive index": {"bar": "missed, with an error in a change of 4.1% among films, against a bar of 3.5% and 19% for predicting no change", "least_change_taken_as_resolved": "7%"}, "dielectric constant κ": {"bar": "missed, with an error in a change of 37% (45% among films), against a bar of 15% and 90% for predicting no change", "least_change_taken_as_resolved": "57%"}, "Tauc gap": {"bar": "missed, with an error in a change of 23%, against a bar of 9% and 39% for predicting no change", "least_change_taken_as_resolved": "26%"}, "mean bond length": {"bar": "missed, with an error in a change of 2.7% among films, against a bar of 2% and 22% for predicting no change", "least_change_taken_as_resolved": "4%"}, "mean coordination number": {"bar": "missed, with an error in a change of 13% (15% among films), against a bar of 10% and 69% for predicting no change", "least_change_taken_as_resolved": "17%"}}}, "caution": "Some of these results are doubtful; see the notes after them.", "density_g_per_cm3": {"mean": 2.553, "standard_error": 0.031, "cells": 6}, "youngs_modulus_gpa": {"mean": 59.872, "standard_error": 4.81, "cells": 5}, "refractive_index": {"mean": 1.558, "standard_error": 0.005, "cells": 4}, "static_dielectric_constant": {"mean": 5.928, "standard_error": 0.257, "cells": 4}, "tauc_gap_ev": {"mean": 5.718, "standard_error": 0.329, "cells": 4}, "mean_coordination": {"mean": 4.027, "standard_error": 0.032, "cells": 6}, "mean_bond_length_angstrom": {"mean": 1.781, "standard_error": 0.009, "cells": 6}, "formation_energy_ev_per_atom": {"mean": -2.723, "standard_error": 0.003, "cells": 6}, "reuss_lower_bound_on_youngs_modulus_gpa": 49.04, "neighbours": {"B": {"N": {"number": 0.455, "median_distance_angstrom": 1.406}, "O": {"number": 2.545, "median_distance_angstrom": 1.377}}, "Ba": {"N": {"number": 0.75, "median_distance_angstrom": 2.994}, "O": {"number": 7.167, "median_distance_angstrom": 2.939}}, "Ca": {"N": {"number": 0.615, "median_distance_angstrom": 2.54}, "O": {"number": 5.154, "median_distance_angstrom": 2.4}}, "N": {"B": {"number": 1.0, "median_distance_angstrom": 1.406}, "Ba": {"number": 0.3, "median_distance_angstrom": 2.994}, "Ca": {"number": 0.267, "median_distance_angstrom": 2.54}, "Si": {"number": 1.433, "median_distance_angstrom": 1.697}}, "O": {"B": {"number": 0.49, "median_distance_angstrom": 1.377}, "Ba": {"number": 0.251, "median_distance_angstrom": 2.939}, "Ca": {"number": 0.195, "median_distance_angstrom": 2.4}, "Si": {"number": 1.42, "median_distance_angstrom": 1.626}}, "Si": {"N": {"number": 0.326, "median_distance_angstrom": 1.697}, "O": {"number": 3.689, "median_distance_angstrom": 1.626}}}, "spectrum": {"note": "Near and below the gap it includes the defect states that so fast a quench leaves.", "photon_energy_ev": [4.7, 5.2, 5.7, 6.2, 6.7, 7.2, 7.7, 8.2, 8.7], "epsilon_2": [0.0, 0.01, 0.015, 0.035, 0.132, 0.284, 0.428, 0.669, 0.953]}, "notes_on_the_results": {"known_limit": "Over the 6 cells of amorphous Si₅₉B₃₀Ca₆Ba₅ oxynitride with 8% N, 5 of the 66 B atoms have only two neighbours. The learned potential's fast quench often leaves such atoms, so boron's coordination here, and the properties that depend on it, needn't be a real glass's.", "remarks": ["Cell 3 gave no elastic constants. They came out unstable, which this method's noise can cause.", "HSE06's highest filled and lowest empty levels at Γ, which may be a defect's, lie 4.61, 5.61, 4.81, 5.45 eV apart in the cells. It puts the six levels on each side of the gap 1.04 eV further apart, on average, than r²SCAN does.", "Tauc's line is fitted to the cells' mean r²SCAN spectrum of independent electrons, raised by that much, where α is 30,000 to 200,000 cm⁻¹. α first reaches 10,000 cm⁻¹ at 6.35 eV and 100,000 cm⁻¹ at 7.80 eV.", "The cells' own indices are 1.552, 1.556, 1.574, 1.550, and those cells' mean density is 2.541 g/cm³."]}, "run_times": ["melt and quench on the learned potential PET-MAD-S 1.6 (with VASP's single points, to correct its pressure), 6 runs (99 to 101 atoms): 5,141 to 7,441 s each on 4 vCPUs (AMD EPYC, Intel Xeon).", "r²SCAN+rVV10 relaxation in VASP, 6 runs (99 to 101 atoms): 259 to 1,648 s each on 16 vCPUs (AMD EPYC, Intel Xeon).", "r²SCAN response to a field in VASP, 4 runs (99 to 101 atoms): 1,731 to 2,262 s each on 16 vCPUs (AMD EPYC).", "r²SCAN+rVV10 force constants in VASP, 4 runs (99 to 101 atoms): 600 to 672 s each on 16 vCPUs (AMD EPYC).", "r²SCAN+rVV10 elastic constants in VASP, 5 runs (99 atoms): 709 to 1,390 s each on 16 vCPUs (AMD EPYC, Intel Xeon).", "HSE06 levels in VASP, 4 runs (99 to 101 atoms): 162 to 243 s each on 16 vCPUs (AMD EPYC, Intel Xeon).", "r²SCAN optical spectrum in VASP, 4 runs (99 to 101 atoms): 506 to 793 s each on 16 vCPUs (AMD EPYC, Intel Xeon).", "r²SCAN+rVV10 elastic constants in VASP, with no result: 905 s on 16 vCPUs (AMD EPYC).", "r²SCAN response to a field in VASP (again, by damped steps, as the Born charges had missed their sum rule) (99 atoms): 1,282 s on 16 vCPUs (Intel Xeon)."]}